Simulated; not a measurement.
{"step": "NH* + O* → OH* + N*", "face": "Ni(111)", "about": "Part of a network of reactions for the thermal atomic layer deposition of Ni on itself. The slab was cut from the crystal at rev-vdW-DF2's lattice (a = 3.497 Å), and is 6.1 Å thick, with its lowest 50% of atoms held. It's a magnet in rev-vdW-DF2, with up to 0.7 μB on an atom, and the learned potentials that proposed its structures take no spin. In rev-vdW-DF2's tests of this slab with Cl, CO and an adatom, a finer k-mesh than the energies' moved an energy of adsorption by up to 0.01 eV (0.8%), a wider cell (where the site was the same) by 0.007 eV (0.4%), and more held layers by 0.01 eV (0.6%), where the percentages are of those energies' mean size. r²SCAN+rVV10 makes the clean slab a stronger magnet than rev-vdW-DF2 does (0.81 μB an atom against 0.65), and can stand apart on it: counted from CH₄ and H₂, it puts a C atom 0.48 eV higher, against at most 0.13 on the pure metals without spin.", "method": "Plane-wave PAW DFT in our DFT code. rev-vdW-DF2 made the structures and vibrations, from starts that learned potentials proposed, and r²SCAN+rVV10, optB88-vdW and RPBE are single points on those structures. optB88-vdW is close kin to rev-vdW-DF2, so their agreement shows little, and RPBE has no dispersion, so it binds large fragments too weakly. A star marks what is adsorbed. Each fragment is alone in its cell on a clean face, where a film that grows is crowded and rough. Energies are electronic, with no zero-point energy unless they say so. The slab is Ni64, with its lowest 32 atoms held, in a cell of 0.85 nm² by 22.5 Å, with a dipole correction. Its k-mesh is 2×2 shifted for structures and 3×3 shifted for energies, which are extrapolated from a Gaussian smearing of 0.2 eV. Each energy had a search for lower electronic states. rev-vdW-DF2's also tested for a magnet, and the other methods have spin only where it found one. Wavenumbers are with the slab held still, so by the reduced mass the stretch of a bond to one of its atoms is too low, by up to about half where that atom is much the lighter. Reactants and products are each at their lowest found, and apart, from runs that aren't among those timed here. Atoms count as bonded within 1.22 times the sum of their covalent radii plus 0.1 Å, and hollows of different stacking aren't told apart.", "search": "The learned potential PET-MAD began 18 scans and 40 guesses with the bonds half made, and refined the lowest, which it also tried at 24 other places. Another learned potential climbed from 32 copies of the lowest tops. DFT tried 2 of the lowest paths, and a lower one may exist. Moves between sites and conformers are taken to be faster than the step. One calculator jumped between all these structures, which is the likely cause of any warning on its trajectory's energy.", "known_errors": ["Against 15 barriers of small molecules on Ru, Rh, Ir and NiAl, derived from measurements (three are those of functionals that match molecular beams, one of them RPBE), the mean absolute error was 0.41 eV (46% of the mean size) in rev-vdW-DF2, 0.50 (55%) in r²SCAN+rVV10, 0.35 (39%) in optB88-vdW and 0.16 (18%) in RPBE. On average rev-vdW-DF2 put the 7 from the gas 0.56 eV (77%) too low, the 5 splittings on the surface 0.29 eV (31%) too low and the 3 recombinations 0.28 eV (22%) too high. In rev-vdW-DF2, 29 differences between them of over 0.2 eV (0.87 on average) were 58% off, and 86% had the right sign. So rev-vdW-DF2 missed our pass mark (0.2 eV and 25%, with differences under 50% off and 85% right in sign). RPBE met it. Trends between faces are barely tested. No measured case had a halogen, a precursor or a large ligand, or was on Mo or a silicide.", "A random 162 steps were searched again on PET-MAD alone, about three times as hard and from another seed. In rev-vdW-DF2 its top was over 0.1 eV lower (about 14% of a typical barrier) in 24, and that much higher in 11. Only 10 of the lower ones were converged saddles that lead to the products, and those were at most 0.5 eV lower.", "As a test of the program alone, VASP made r²SCAN+rVV10 single points on the same structures for 1099 steps of smaller fragments without spin. Its barriers differed from our DFT code's by a mean 0.004 eV (0.6% of their mean size), and by at most 0.03."], "outcome": "The top is a saddle that was converged on DFT's forces, with a negative curvature along its mode. DFT relaxations from its two sides gave the structures before and after it. Those could stop at 0.05 eV/Å, so either may be a shelf and no true minimum.", "top_above_the_reactants_eV": {"rev-vdW-DF2": 1.57, "r²SCAN+rVV10": 1.57, "optB88-vdW": 1.61, "RPBE": 1.61, "range": "0.04 eV, 3% of their mean size (0.04 eV without RPBE)"}, "reaction_energy_eV": {"rev-vdW-DF2": 0.51, "r²SCAN+rVV10": 0.4, "optB88-vdW": 0.51, "RPBE": 0.53, "range": "0.13 eV, 27% of their mean size (0.11 eV without RPBE)", "signs": "agree"}, "rates": {"about": "By transition-state theory, at kT/h over the highest in free energy of the top and the two sides, with no tunnelling, diffusion or count of equivalent paths. Where two fragments meet, a constant is per site, and is to be multiplied by both coverages. The adsorbate's atoms vibrate harmonically on a rigid slab, with imaginary modes and those under 50 cm⁻¹ raised to that, which understates the entropy of what is loosely bound.", "°C": [200, 300, 400], "forward": {"rev-vdW-DF2_zero_point_change_to_the_top_eV": -0.15, "rev-vdW-DF2_prefactor_over_the_top_at_300_°C_per_s": "1.2e+13", "log10_rate_constant_per_s": {"rev-vdW-DF2": [-2.1, 0.6, 2.5], "r²SCAN+rVV10": [-2.2, 0.5, 2.4], "optB88-vdW": [-2.5, 0.2, 2.2], "RPBE": [-2.6, 0.2, 2.1], "range": [0.5, 0.4, 0.4], "range_without_RPBE": [0.4, 0.4, 0.3]}}, "backward": {"rev-vdW-DF2_zero_point_change_to_the_top_eV": -0.13, "rev-vdW-DF2_prefactor_over_the_top_at_300_°C_per_s": "6.0e+12", "log10_rate_constant_per_s": {"rev-vdW-DF2": [2.9, 4.7, 5.9], "r²SCAN+rVV10": [1.7, 3.6, 5.0], "optB88-vdW": [2.5, 4.3, 5.6], "RPBE": [2.7, 4.4, 5.7], "range": [1.2, 1.1, 0.9], "range_without_RPBE": [1.2, 1.1, 0.9]}}}, "in_rev-vdW-DF2": {"apart": {"NH*": "N to 3 Ni", "O*": "O to 3 Ni", "N*": "N to 3 Ni", "OH*": "O to 3 Ni"}, "along_the_path": {"before": {"eV_against_the_top_on_the_structures_mesh": -1.3, "parting_N1–H2_Å": 1.03, "forming_H2–O3_Å": 2.92, "bonded": "N to 3 Ni; O to 3 Ni"}, "top": {"eV_against_the_top_on_the_structures_mesh": 0.0, "parting_N1–H2_Å": 1.32, "forming_H2–O3_Å": 1.25, "bonded": "N to 3 Ni; O to 3 Ni"}, "after": {"eV_against_the_top_on_the_structures_mesh": -0.92, "parting_N1–H2_Å": 3.96, "forming_H2–O3_Å": 0.97, "bonded": "N to 3 Ni; O to 3 Ni"}}, "at_the_top": {"bonds_to_the_slab_Å": {"N1–Ni(s)": [1.79, 1.81, 1.86], "O3–Ni(s)": [1.88, 1.94, 2.02]}, "own_bonds_Å": {"N1–H2": 1.32, "H2–O3": 1.25}, "bader_charge_e": -1.35, "bader_charges_e": {"N1": -0.92, "H2": 0.53, "O3": -0.96}, "work_function_eV": {"clean": 5.33, "with_it": 5.48}, "d_band_centre_of_the_bonded_atoms_when_clean_eV": -1.46, "moment_of_the_cell_μB": {"clean": 41.45, "with_it": 40.09}, "largest_move_of_a_slab_atom_Å": 0.16, "wavenumbers_cm-1": "1647i 282 324 442 456 512 595 1008 1434", "structure_Å": "N1 0.00 0.00 1.15; H2 0.65 -1.02 1.69; O3 1.24 -2.06 1.32; Ni(s) -1.32 0.73 0.16; Ni(s) -0.16 -1.45 0.00; Ni(s) 1.19 0.77 0.07; Ni(s) 1.17 -3.59 0.12; Ni(s) 2.47 -1.41 0.07"}}, "run_times": ["a search for a fragment's poses with the learned potential PET-MAD (66 atoms): 68 s on 16 vCPUs (Intel Xeon).", "a search for a step's saddles with the learned potential PET-MAD (67 atoms): 494 s on 16 vCPUs (Intel Xeon).", "rev-vdW-DF2 search for a saddle and its ends in our DFT code, with the learned potential PET-MAD choosing the steps (67 atoms): 737 s on 16 vCPUs (AMD EPYC).", "rev-vdW-DF2 relaxation of a slab in our DFT code (64 atoms): 78 s on 16 vCPUs (AMD EPYC).", "rev-vdW-DF2 single point on a slab in our DFT code, with a search for lower electronic states, 3 runs (64 to 67 atoms): 137 to 168 s each on 16 vCPUs (AMD EPYC, Intel Xeon).", "r²SCAN+rVV10 single point on a slab in our DFT code, with a search for lower electronic states, 2 runs (64 to 67 atoms): 455 to 550 s each on 16 vCPUs (AMD EPYC, Intel Xeon).", "optB88-vdW single point on a slab in our DFT code, with a search for lower electronic states, 2 runs (64 to 67 atoms): 141 to 158 s each on 16 vCPUs (AMD EPYC).", "RPBE single point on a slab in our DFT code, with a search for lower electronic states, 2 runs (64 to 67 atoms): 226 to 316 s each on 16 vCPUs (Intel Xeon).", "searches for saddles and their ends with a learned potential, and not DFT (67 atoms): 17 s on one shared H100.", "rev-vdW-DF2 force constants of an adsorbate by finite differences in our DFT code (67 atoms): 332 s on 16 vCPUs (AMD EPYC)."]}